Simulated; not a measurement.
{"material": "amorphous Ge₄₁Sb₇Se₂₈S₂₄", "family": "infrared chalcogenide glasses", "design": {"base": "Ge", "second": "S", "second_percent": 24, "third": "Sb", "third_percent": 7, "fourth": "Se", "fourth_percent": 28}, "nominal_atomic_percent": {"Ge": 41.0, "S": 24.0, "Sb": 7.0, "Se": 28.0}, "method": "A learned potential (a NEP) cooled 6 melts of about 100 atoms (starting temperature 1200 K) at 0.7 K/ps, under 0.3 GPa, and another, PET-MAD, annealed them. r²SCAN+rVV10 then relaxed each glass's atoms and volume at 0 K. The melts were cooled under a load, which was chosen to bring six trial glasses near their measured densities. So fast a quench leaves more disorder than a real glass has, and the composition may really crystallise or unmix. VASP then calculated the cells in r²SCAN+rVV10 at one k-point, without spin. A cell counts as relaxed if no force is over 0.15 eV/Å. A learned potential proposes how the ions follow a strain or a field, and directions in which it slides are pinned. That can leave one cell's modulus a fifth too high. The moduli are Voigt's averages, an upper bound. Neighbours are counted within 0.4 Å of the sum of their covalent radii but not across four-membered rings, and their means are over the atoms. The mean bond length averages each kind of bond's median. The formation energy is from the elements' crystals and molecules, whose runs had their own cutoff and k-meshes, with no correction. The electrons' responses are plain r²SCAN's. The spectrum is of independent electrons on a finer mesh, with the empty bands raised by HSE06's shift. Tauc's line is fitted where α is 100,000 to 400,000 per cm. The index is at 1550 nm, from that spectrum alone. The index leaves out the defects' absorption, below the Tauc gap or under 0.25 eV in r²SCAN. A nearly gapless cell's index can be a fifth from the others'.", "check_against_measurements": {"summary": "Against measurements on chalcogenide films and glasses, this method's mean error, and its root-mean-square error in a change, were: density 3% low and 4% (32 cases, and 1 with no value); Young's modulus 14% low and 20% (32 cases); index 7% high and 11% (18 cases); dielectric constant κ 4% high and 24% (8 cases, and 2 with no value); Tauc gap 22% low and 29% (27 cases). Over amorphous materials of all sorts, they were 1% high and 2% for 50 bond lengths, and 1% high and 13% for 53 coordination numbers. Between like materials the Tauc gap did no better than predicting no change. There were too few cases to judge dielectric constant κ. No formation energy or thermal conductivity was compared.", "properties": {"density": {"bar": "met", "least_change_taken_as_resolved": "10%"}, "Young's modulus": {"bar": "missed, with an error in a change of 20%, against a bar of 13% and 44% for predicting no change", "least_change_taken_as_resolved": "22%"}, "refractive index": {"bar": "missed, with an error in a change of 11%, against a bar of 3.5% and 22% for predicting no change", "least_change_taken_as_resolved": "13%"}, "mean bond length": {"bar": "missed, with an error in a change of 2.7% among films, against a bar of 2% and 22% for predicting no change", "least_change_taken_as_resolved": "4%"}, "mean coordination number": {"bar": "missed, with an error in a change of 13% (15% among films), against a bar of 10% and 69% for predicting no change", "least_change_taken_as_resolved": "17%"}}, "failed": {"Tauc gap, between like materials": "an error in a change of 29%, against a bar of 9% and 24% for predicting no change"}}, "remarks": ["Tauc's line is fitted to the cells' mean r²SCAN spectrum of independent electrons, raised by that much, where α is 100,000 to 400,000 cm⁻¹."], "density_g_per_cm3": {"mean": 4.279, "standard_error": 0.029, "cells": 6}, "youngs_modulus_gpa": {"mean": 27.304, "standard_error": 1.414, "cells": 6}, "refractive_index": {"mean": 3.242, "standard_error": 0.056, "cells": 4}, "static_dielectric_constant": {"mean": 18.794, "standard_error": 0.812, "cells": 4}, "tauc_gap_ev": {"mean": 1.044, "standard_error": 0.049, "cells": 4}, "mean_coordination": {"mean": 2.923, "standard_error": 0.013, "cells": 6}, "mean_bond_length_angstrom": {"mean": 2.442, "standard_error": 0.011, "cells": 6}, "formation_energy_ev_per_atom": {"mean": -0.153, "standard_error": 0.004, "cells": 6}, "reuss_lower_bound_on_youngs_modulus_gpa": 25.098, "neighbours": {"Ge": {"Ge": {"number": 0.886, "median_distance_angstrom": 2.533}, "S": {"number": 1.203, "median_distance_angstrom": 2.31}, "Sb": {"number": 0.142, "median_distance_angstrom": 2.736}, "Se": {"number": 1.374, "median_distance_angstrom": 2.445}}, "S": {"Ge": {"number": 2.056, "median_distance_angstrom": 2.31}, "Sb": {"number": 0.236, "median_distance_angstrom": 2.519}}, "Sb": {"Ge": {"number": 0.833, "median_distance_angstrom": 2.736}, "S": {"number": 0.81, "median_distance_angstrom": 2.519}, "Sb": {"number": 0.143, "median_distance_angstrom": 2.994}, "Se": {"number": 1.476, "median_distance_angstrom": 2.655}}, "Se": {"Ge": {"number": 2.012, "median_distance_angstrom": 2.445}, "Sb": {"number": 0.369, "median_distance_angstrom": 2.655}}}, "spectrum": {"note": "Near and below the gap it includes the defect states that so fast a quench leaves.", "photon_energy_ev": [0.5, 1.0, 1.5, 2.0, 2.5, 3.0, 3.5, 4.0], "epsilon_2": [0.001, 1.783, 2.864, 4.329, 6.031, 7.879, 9.17, 10.072]}, "notes_on_the_results": {"remarks": ["HSE06's highest filled and lowest empty levels at Γ, which may be a defect's, lie 1.12, 1.01, 0.98, 1.10 eV apart in the cells. It puts the six levels on each side of the gap 0.38 eV further apart, on average, than r²SCAN does.", "The cells' own indices are 3.087, 3.229, 3.353, 3.292, and those cells' mean density is 4.265 g/cm³."]}, "run_times": ["melt and quench on a learned NEP in LAMMPS, and an anneal on PET-MAD-S 1.6, 6 runs (99 to 101 atoms): 800 to 1,356 s each on 4 vCPUs (AMD EPYC, Intel Xeon).", "r²SCAN+rVV10 relaxation in VASP, 6 runs (99 to 101 atoms): 554 to 1,254 s each on 16 vCPUs (AMD EPYC, Intel Xeon).", "r²SCAN response to a field in VASP, 4 runs (99 to 101 atoms): 1,728 to 3,029 s each on 16 vCPUs (AMD EPYC, Intel Xeon).", "r²SCAN+rVV10 force constants in VASP, 4 runs (99 to 101 atoms): 380 to 750 s each on 16 vCPUs (AMD EPYC, Intel Xeon).", "r²SCAN+rVV10 elastic constants in VASP, 6 runs (99 to 101 atoms): 698 to 1,642 s each on 16 vCPUs (AMD EPYC, Intel Xeon).", "HSE06 levels in VASP, 4 runs (99 to 101 atoms): 178 to 205 s each on 16 vCPUs (AMD EPYC, Intel Xeon).", "r²SCAN optical spectrum in VASP, 4 runs (99 to 101 atoms): 604 to 775 s each on 16 vCPUs (AMD EPYC)."]}